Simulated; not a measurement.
{"formula": "BaMoF5", "space_group": "C2/c", "property": "a calculation that gave no result", "of": {"calculation": "magnetocrystalline anisotropy", "settings": {"functional": "r2SCAN", "self-consistent": false}}, "method": {"name": "magnetocrystalline anisotropy, for the crystal as relaxed in r²SCAN+U (U = 2.7 eV on Mo)", "program": "dft"}, "notes": ["The remaining notes are on the crystal's structure and ground state.", "The gap in r²SCAN+U may be too narrow, but a U on Mo or W can also open a gap in a crystal that is really a metal.", "r²SCAN+U can choose the wrong magnetic order, or give one to a crystal that really has none."], "caution": "The crystal's structure or ground state is in some doubt; see the notes after the results.", "structure": {"cell": {"a": 10.001, "b": 7.269, "c": 8.281, "beta": 114.44}, "sites": [["Ba", "4e", 0, 0.4558, 0.25], ["Mo", "4a", 0, 0, 0], ["F", "4e", 0, 0.067, 0.25], ["F", "8f", 0.0095, 0.2823, 0.9725], ["F", "8f", 0.2225, 0.019, 0.6128]], "relaxed_in": "r²SCAN+U (U = 2.7 eV on Mo)", "starting_structure": "a calculated one from the Alexandria database"}, "ground_state": {"method": "r²SCAN+U", "program": "dft", "energy_above_hull_meV_per_atom": 45, "magnetic_order": "antiferromagnetic"}, "notes_on_the_results": {"notes": ["The anisotropy is not settled, since second variation couldn't be solved, and self-consistent runs alone aren't made for an order of so low a symmetry. The finest k-mesh has 45 points, with a smearing of 0.05 eV.", "The remaining notes are on the crystal's structure and ground state.", "The crystal lies 45 meV per atom above another structure of this formula, one built by analogy with a form of BaCrF₅, in space group P2_12_12_1."]}, "run_times": {"this_calculation": ["r²SCAN single point with force-theorem magnetic anisotropy, stopped by an error (14 atoms, 45 k-points, spin-polarised): 29 s on 16 vCPUs (AMD EPYC).", "r²SCAN single point (14 atoms, 45 k-points, spin-polarised): 17 s on 16 vCPUs (AMD EPYC).", "pymatgen, Ewald sums of magnetic dipoles: 1 s on 4 vCPUs (AMD EPYC).", "Together these used 12 vCPU-minutes."]}}